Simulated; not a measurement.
{"series": "Ions by the loss of Me from MMe2(vinyl), in the gas", "what_changes": "the central atom, M", "about": "These values are gathered from the members' own records, and the series may have further members that aren't given here. A pair of members is compared in the methods that have both. The methods disagree on it if two put it in opposite orders, each by more than any stated margin, and it's otherwise too close to tell if one is within that margin. Signs are counted likewise. A percentage is null where the mean size is within the margin. Agreement between methods doesn't show that they're right.", "quantities": [{"quantity": "the threshold at 0 K of dissociative attachment, with the electron on what is lost, in eV", "methods_and_checks": ["A threshold is the least energy that an electron has to bring for the parts at rest, with no barrier or resonance calculated, and a negative one means that the step gives out energy. Single points in PySCF, in a triple-zeta basis with diffuse functions (quadruple zeta for CCSD(T)), on ωB97X-D3(BJ) structures, with a shared spin–orbit shift and, unless the value is vertical, zero-point energy. A member may never have been made. Each ion has the lowest form that any start reached. Other isomers weren't searched for, and may lie lower. Thresholds of attachment aren't checked against measurements."], "members": [{"member": "e⁻ + AlMe2(vinyl) → AlMe(vinyl) + CH3⁻", "ωB97M-V": 3.61, "PBE0-D3(BJ)": 3.48, "r²SCAN-D4": 3.41, "B2GP-PLYP-D3(BJ)": 3.52, "CCSD(T)": 3.51}, {"member": "e⁻ + GaMe2(vinyl) → GaMe(vinyl) + CH3⁻", "ωB97M-V": 3.21, "PBE0-D3(BJ)": 3.24, "r²SCAN-D4": 3.14, "B2GP-PLYP-D3(BJ)": 3.26, "CCSD(T)": 3.25}, {"member": "e⁻ + InMe2(vinyl) → InMe(vinyl) + CH3⁻", "ωB97M-V": 2.7, "PBE0-D3(BJ)": 2.7, "r²SCAN-D4": 2.56, "B2GP-PLYP-D3(BJ)": 2.7, "CCSD(T)": 2.69}, {"member": "e⁻ + SiMe2(vinyl) → SiMe(vinyl) + CH3⁻", "ωB97M-V": 2.47, "PBE0-D3(BJ)": 2.86, "r²SCAN-D4": 2.9, "B2GP-PLYP-D3(BJ)": 2.64, "CCSD(T)": 2.53}, {"member": "e⁻ + GeMe2(vinyl) → GeMe(vinyl) + CH3⁻", "ωB97M-V": 1.89, "PBE0-D3(BJ)": 2.14, "r²SCAN-D4": 2.14, "B2GP-PLYP-D3(BJ)": 2.01, "CCSD(T)": 1.95}, {"member": "e⁻ + SnMe2(vinyl) → SnMe(vinyl) + CH3⁻", "ωB97M-V": 1.54, "PBE0-D3(BJ)": 1.7, "r²SCAN-D4": 1.68, "B2GP-PLYP-D3(BJ)": 1.54, "CCSD(T)": 1.53}], "agreement": {"margin": 0.05, "all methods": {"on_each_member's_sign": {"agree": 6, "disagree": 0}, "on_each_pair's_order": {"agree": 14, "disagree": 1}}, "PBE0-D3(BJ) against ωB97M-V": {"on_each_member's_sign": {"agree": 6, "disagree": 0}, "on_each_pair's_order": {"agree": 14, "disagree": 1}, "mean_difference": 0.117, "mean_absolute_difference_as_percent_of_the_mean_size": 6.2, "mean_absolute_difference_in_changes_between_members_as_percent_of_their_mean_size": 23.9}, "r²SCAN-D4 against ωB97M-V": {"on_each_member's_sign": {"agree": 6, "disagree": 0}, "on_each_pair's_order": {"agree": 14, "disagree": 1}, "mean_difference": 0.0683, "mean_absolute_difference_as_percent_of_the_mean_size": 8.0, "mean_absolute_difference_in_changes_between_members_as_percent_of_their_mean_size": 31.2}, "B2GP-PLYP-D3(BJ) against ωB97M-V": {"on_each_member's_sign": {"agree": 6, "disagree": 0}, "on_each_pair's_order": {"agree": 15, "disagree": 0}, "mean_difference": 0.0417, "mean_absolute_difference_as_percent_of_the_mean_size": 2.8, "mean_absolute_difference_in_changes_between_members_as_percent_of_their_mean_size": 11.8}, "CCSD(T) against ωB97M-V": {"on_each_member's_sign": {"agree": 6, "disagree": 0}, "on_each_pair's_order": {"agree": 15, "disagree": 0}, "mean_difference": 0.00667, "mean_absolute_difference_as_percent_of_the_mean_size": 1.8, "mean_absolute_difference_in_changes_between_members_as_percent_of_their_mean_size": 7.3}}}, {"quantity": "the threshold at 0 K of dissociative ionisation, in eV", "methods_and_checks": ["A threshold is the least energy that an electron has to bring for the parts at rest, with no barrier or resonance calculated, and a negative one means that the step gives out energy. Single points in PySCF, in a triple-zeta basis with diffuse functions (quadruple zeta for CCSD(T)), on ωB97X-D3(BJ) structures, with a shared spin–orbit shift and, unless the value is vertical, zero-point energy. A member may never have been made. Each ion has the lowest form that any start reached. Other isomers weren't searched for, and may lie lower. The check that follows covers only the members that are marked as within it. On 16 measured thresholds of dissociative ionisation (of halomethanes, three hydrides and three carbonyls), ωB97M-V is off by a mean of 0.25 eV (2.1%), which passes the limit of 3% that was set beforehand, as do its trends."], "members": [{"member": "e⁻ + AlMe2(vinyl) → AlMe(vinyl)⁺ + CH3 + 2 e⁻", "ωB97M-V": 9.72, "PBE0-D3(BJ)": 9.66, "r²SCAN-D4": 9.6, "B2GP-PLYP-D3(BJ)": 9.63, "CCSD(T)": 9.8}, {"member": "e⁻ + GaMe2(vinyl) → GaMe(vinyl)⁺ + CH3 + 2 e⁻", "ωB97M-V": 9.21, "PBE0-D3(BJ)": 9.12, "r²SCAN-D4": 9.06, "B2GP-PLYP-D3(BJ)": 9.13, "CCSD(T)": 9.32}, {"member": "e⁻ + InMe2(vinyl) → InMe(vinyl)⁺ + CH3 + 2 e⁻", "ωB97M-V": 8.65, "PBE0-D3(BJ)": 8.5, "r²SCAN-D4": 8.4, "B2GP-PLYP-D3(BJ)": 8.5, "CCSD(T)": 8.67}, {"member": "e⁻ + SiMe2(vinyl) → SiMe(vinyl)⁺ + CH3 + 2 e⁻", "ωB97M-V": 10.24, "PBE0-D3(BJ)": 10.3, "r²SCAN-D4": 10.2, "B2GP-PLYP-D3(BJ)": 10.19, "CCSD(T)": 10.39}, {"member": "e⁻ + GeMe2(vinyl) → GeMe(vinyl)⁺ + CH3 + 2 e⁻", "ωB97M-V": 9.78, "PBE0-D3(BJ)": 9.78, "r²SCAN-D4": 9.71, "B2GP-PLYP-D3(BJ)": 9.75, "CCSD(T)": 9.95}, {"member": "e⁻ + SnMe2(vinyl) → SnMe(vinyl)⁺ + CH3 + 2 e⁻", "ωB97M-V": 9.29, "PBE0-D3(BJ)": 9.21, "r²SCAN-D4": 9.11, "B2GP-PLYP-D3(BJ)": 9.18, "CCSD(T)": 9.37}], "agreement": {"margin": 0.05, "all methods": {"on_each_member's_sign": {"agree": 6, "disagree": 0}, "on_each_pair's_order": {"agree": 14, "disagree": 0, "too_close_to_tell": 1}}, "PBE0-D3(BJ) against ωB97M-V": {"on_each_member's_sign": {"agree": 6, "disagree": 0}, "on_each_pair's_order": {"agree": 15, "disagree": 0}, "mean_difference": -0.0533, "mean_absolute_difference_as_percent_of_the_mean_size": 0.8, "mean_absolute_difference_in_changes_between_members_as_percent_of_their_mean_size": 13.3}, "r²SCAN-D4 against ωB97M-V": {"on_each_member's_sign": {"agree": 6, "disagree": 0}, "on_each_pair's_order": {"agree": 14, "disagree": 0, "too_close_to_tell": 1}, "mean_difference": -0.135, "mean_absolute_difference_as_percent_of_the_mean_size": 1.4, "mean_absolute_difference_in_changes_between_members_as_percent_of_their_mean_size": 14.0}, "B2GP-PLYP-D3(BJ) against ωB97M-V": {"on_each_member's_sign": {"agree": 6, "disagree": 0}, "on_each_pair's_order": {"agree": 14, "disagree": 0, "too_close_to_tell": 1}, "mean_difference": -0.085, "mean_absolute_difference_as_percent_of_the_mean_size": 0.9, "mean_absolute_difference_in_changes_between_members_as_percent_of_their_mean_size": 7.8}, "CCSD(T) against ωB97M-V": {"on_each_member's_sign": {"agree": 6, "disagree": 0}, "on_each_pair's_order": {"agree": 14, "disagree": 0, "too_close_to_tell": 1}, "mean_difference": 0.102, "mean_absolute_difference_as_percent_of_the_mean_size": 1.1, "mean_absolute_difference_in_changes_between_members_as_percent_of_their_mean_size": 9.8}}}, {"quantity": "the threshold at 0 K of dissociative attachment, with the electron on what remains, in eV", "methods_and_checks": ["A threshold is the least energy that an electron has to bring for the parts at rest, with no barrier or resonance calculated, and a negative one means that the step gives out energy. Single points in PySCF, in a triple-zeta basis with diffuse functions (quadruple zeta for CCSD(T)), on ωB97X-D3(BJ) structures, with a shared spin–orbit shift and, unless the value is vertical, zero-point energy. A member may never have been made. Each ion has the lowest form that any start reached. Other isomers weren't searched for, and may lie lower. Thresholds of attachment aren't checked against measurements."], "members": [{"member": "e⁻ + AlMe2(vinyl) → AlMe(vinyl)⁻ + CH3", "ωB97M-V": 2.59, "PBE0-D3(BJ)": 2.5, "r²SCAN-D4": 2.43, "B2GP-PLYP-D3(BJ)": 2.54, "CCSD(T)": 2.47}, {"member": "e⁻ + GaMe2(vinyl) → GaMe(vinyl)⁻ + CH3", "ωB97M-V": 2.12, "PBE0-D3(BJ)": 2.12, "r²SCAN-D4": 1.97, "B2GP-PLYP-D3(BJ)": 2.12, "CCSD(T)": 2.1}, {"member": "e⁻ + InMe2(vinyl) → InMe(vinyl)⁻ + CH3", "ωB97M-V": 1.36, "PBE0-D3(BJ)": 1.31, "r²SCAN-D4": 1.11, "B2GP-PLYP-D3(BJ)": 1.26, "CCSD(T)": 1.27}, {"member": "e⁻ + SiMe2(vinyl) → SiMe(vinyl)⁻ + CH3", "ωB97M-V": 1.89, "PBE0-D3(BJ)": 1.92, "r²SCAN-D4": 1.76, "B2GP-PLYP-D3(BJ)": 1.92, "CCSD(T)": 1.86}, {"member": "e⁻ + GeMe2(vinyl) → GeMe(vinyl)⁻ + CH3", "ωB97M-V": 1.25, "PBE0-D3(BJ)": 1.24, "r²SCAN-D4": 1.04, "B2GP-PLYP-D3(BJ)": 1.25, "CCSD(T)": 1.23}, {"member": "e⁻ + SnMe2(vinyl) → SnMe(vinyl)⁻ + CH3", "ωB97M-V": 0.73, "PBE0-D3(BJ)": 0.68, "r²SCAN-D4": 0.48, "B2GP-PLYP-D3(BJ)": 0.65, "CCSD(T)": 0.66}], "agreement": {"margin": 0.05, "all methods": {"on_each_member's_sign": {"agree": 6, "disagree": 0}, "on_each_pair's_order": {"agree": 14, "disagree": 0, "too_close_to_tell": 1}}, "PBE0-D3(BJ) against ωB97M-V": {"on_each_member's_sign": {"agree": 6, "disagree": 0}, "on_each_pair's_order": {"agree": 15, "disagree": 0}, "mean_difference": -0.0283, "mean_absolute_difference_as_percent_of_the_mean_size": 2.3, "mean_absolute_difference_in_changes_between_members_as_percent_of_their_mean_size": 6.4}, "r²SCAN-D4 against ωB97M-V": {"on_each_member's_sign": {"agree": 6, "disagree": 0}, "on_each_pair's_order": {"agree": 15, "disagree": 0}, "mean_difference": -0.192, "mean_absolute_difference_as_percent_of_the_mean_size": 11.6, "mean_absolute_difference_in_changes_between_members_as_percent_of_their_mean_size": 7.6}, "B2GP-PLYP-D3(BJ) against ωB97M-V": {"on_each_member's_sign": {"agree": 6, "disagree": 0}, "on_each_pair's_order": {"agree": 14, "disagree": 0, "too_close_to_tell": 1}, "mean_difference": -0.0333, "mean_absolute_difference_as_percent_of_the_mean_size": 2.6, "mean_absolute_difference_in_changes_between_members_as_percent_of_their_mean_size": 7.6}, "CCSD(T) against ωB97M-V": {"on_each_member's_sign": {"agree": 6, "disagree": 0}, "on_each_pair's_order": {"agree": 14, "disagree": 0, "too_close_to_tell": 1}, "mean_difference": -0.0583, "mean_absolute_difference_as_percent_of_the_mean_size": 3.5, "mean_absolute_difference_in_changes_between_members_as_percent_of_their_mean_size": 6.0}}}]}